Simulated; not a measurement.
{"formula": "Pd5SnBi", "space_group": "P4/mmm", "property": "optical response and colour of a metal", "method": {"name": "r²SCAN", "program": "dft", "known_error": "In our tests on 21 metals, its reflectance near 633 nm missed the measured one by 4 percentage points in the median, but by 19 to 28 in copper, TiN and AuAl₂, and in an earlier test by 38 in VN."}, "notes": ["The spectrum is that of independent particles, without local fields or spin–orbit coupling. The free electrons' damping isn't calculated, but taken as 0.1 eV. The transitions between bands are smeared by 0.1 eV, and their lifetimes, which would smooth peaks and dips, are left out.", "A reflectance is a flat surface's at normal incidence, and the colour is that of its mirror reflection in daylight. They and ε are means over polarisations. The film is free-standing and has that mean ε, and the sunlight is AM1.5G. The sphere is far smaller than the wavelength, and a value for a range is a mean over photon energy.", "The lowest plasmon is taken as the first energy at which ε₁ rises through zero with an ε₂ under 2, or under 5 if that zero is sharp."], "caution": "The crystal's structure or ground state is in some doubt; see the notes after the results.", "structure": {"cell": {"a": 4.105, "c": 7.475}, "sites": [["Pd", "1a", 0, 0, 0], ["Pd", "4i", 0, 0.5, 0.2748], ["Sn", "1b", 0, 0, 0.5], ["Bi", "1c", 0.5, 0.5, 0]], "relaxed_in": "r²SCAN", "starting_structure": "a calculated one from the Alexandria database"}, "values": {"unscreened_plasma_energy_of_free_electrons_eV": 4.19, "polarisation_of_plasmon_and_onset": "none, as they are those of the mean ε", "lowest_plasmon_eV": null, "interband_onset_eV": null, "reflectance_percent": {"450 nm": 54, "550 nm": 60, "633 nm": 63, "650 nm": 64}, "permittivity_at_633_nm": {"ε1": -8.8, "ε2": 20}, "interband_ε2": {"0.5 eV": 72, "0.75 eV": 44, "1 eV": 37, "1.25 eV": 36, "1.5 eV": 35, "2 eV": 19, "3 eV": 9.7, "5 eV": 6.4}, "plasmonic_quality_−ε1/ε2_at_633_nm": 0.45, "colour_CIELAB": {"L*": 82, "a*": 0, "b*": 6, "C*": 6}, "sunlight_absorbed_by_an_opaque_piece_percent": 37, "daylight_through_a_10_nm_film_percent": 25, "width_of_hyperbolic_range_eV": 0.0, "absorption_of_a_small_sphere_in_water_um2_per_um3": {"400 to 700 nm": 19, "700 to 1350 nm": 4.1}, "mean_interband_ε2_from_800_to_2500_nm": 42}, "ground_state": {"method": "r²SCAN", "program": "dft", "energy_above_hull_meV_per_atom": 67, "magnetic_order": "none"}, "notes_on_the_results": {"notes": ["The mean ε₁ first rises through zero at 7.39 eV, but with an ε₂ of 3.6 that is too damped to count as a plasmon. With such a loss a zero counts only if its width is under a fifth of its energy, and this one's width is more than that energy. The mean ε has no plasmon up to 24 eV.", "The mean ε₂ of the transitions between bands is already over 1 at 0.3 eV, the lowest energy that is looked at, so no onset is given.", "At 633 nm, depending on the polarisation, it reflects 61% across c and 67% along c, a contrast of 6 points.", "The absorption of a small sphere of it in water has no strong, clear peak between 0.5 and 5 eV, but rises to 71 μm² per μm³ by 5 eV. The sphere's plasmon needs ε₁ near −3.5 and a small ε₂.", "From 4.45 eV to 4.84 eV, ε₁ is negative for one polarisation and positive for another, and that is the widest of several such stretches. But to count as hyperbolic it has to be larger in size than ε₂ in both, and no such range is 0.05 eV wide. Within that stretch it comes nearest at 4.56 eV, where ε is −1.2 + 6.9i across c and 0.60 + 6.8i along c.", "The remaining notes are on the crystal's structure and ground state.", "Another structure of this formula, one built by analogy with a form of Pd₅SnP, in space group P4/mmm too but with its atoms arranged differently, lies 33 meV per atom below the crystal."]}, "run_times": {"this_property": ["r²SCAN single point with independent-particle optics (7 atoms, 486 k-points, 124 bands, k·p interpolation between the k-points): 1.7 min on 4 vCPUs (Intel Xeon)."]}}